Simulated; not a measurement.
{"formula": "K3La2BiTe6", "space_group": "C2/m", "property": "electric field gradients and quadrupole couplings", "method": {"name": "r²SCAN+rVV10", "program": "dft", "known_error": "In our tests on 74 crystals, 83 quadrupole couplings of various elements lay typically 10% from the measured ones, and within 25% four times in five, though small ones can be far off."}, "notes": ["The gradients are for atoms at rest. Vzz is the tensor's principal value of largest size. A coupling is the size of eQVzz/h, for the isotope's tabulated quadrupole moment Q (Stone, IAEA, INDC(NDS)-0833, 2021, and for Bi arXiv:2503.19488). A site's number counts its element's sites in the structure's order. The gradients are calculated with harder PAW data than usual, which can change the gradients at elements other than Bi by about a tenth.", "Spin–orbit coupling is left out, which can move the gradients at and beside Bi and Te. In our tests it moved some heavy elements' by next to nothing, and Bi's in Bi₂Se₃ by over half.", "The remaining notes are on the crystal's structure and ground state.", "Without spin–orbit coupling, the gap in r²SCAN+rVV10 of a compound of Pb, Bi or Po can be far wider than the real one, as it is in PbTe and Bi₂Te₃.", "With spin–orbit coupling a gap in r²SCAN+rVV10 is usually too narrow, so it needn't be nearer the real one than the gap without."], "structure": {"cell": {"a": 8.038, "b": 13.922, "c": 8.533, "beta": 108.32}, "sites": [["K", "2a", 0, 0, 0], ["K", "4g", 0, 0.3325, 0], ["La", "4h", 0, 0.1665, 0.5], ["Bi", "2d", 0, 0.5, 0.5], ["Te", "4i", 0.2462, 0, 0.7189], ["Te", "8j", 0.2364, 0.3365, 0.7188]], "relaxed_in": "r²SCAN+rVV10", "starting_structure": "a calculated one from the Alexandria database"}, "values": {"sites": {"K1": {"Vzz_1e21_V_per_m2": -0.86, "asymmetry": 0.74, "isotope": "39K", "quadrupole_coupling_size_MHz": 1.25, "highest_NQR_line_MHz": 0.68}, "K2": {"Vzz_1e21_V_per_m2": -0.75, "asymmetry": 0.22, "isotope": "39K", "quadrupole_coupling_size_MHz": 1.09, "highest_NQR_line_MHz": 0.549}, "La": {"Vzz_1e21_V_per_m2": 2.11, "asymmetry": 0.03, "isotope": "139La", "quadrupole_coupling_size_MHz": 10.5, "highest_NQR_line_MHz": 2.26}, "Bi": {"Vzz_1e21_V_per_m2": -8.0, "asymmetry": 0.03, "Vzz_axis": "at 55° to its shortest bond (to Te)", "isotope": "209Bi", "quadrupole_coupling_size_MHz": 81.6, "highest_NQR_line_MHz": 13.6}, "Te1": {"Vzz_1e21_V_per_m2": 23.4, "asymmetry": 0.02}, "Te2": {"Vzz_1e21_V_per_m2": 23.3, "asymmetry": 0.02}}}, "ground_state": {"method": "r²SCAN+rVV10", "program": "dft", "energy_above_hull_meV_per_atom": 8, "magnetic_order": "none"}, "notes_on_the_results": {"notes": ["By Löwdin's projections, Bi's p orbital along the axis of Vzz holds 0.84 electrons, and the two across it 0.80 each on average. These counts move charge from anions to cations, so they compare only between sites with like neighbours, and to about 0.03 electron. In our tests an imbalance of under 0.2 electron followed the gradient poorly."]}, "run_times": {"this_property": ["r²SCAN+rVV10 single point with electric field gradients (12 atoms, 100 k-points, 800 eV cutoff): 20 s on 16 vCPUs (AMD EPYC).", "r²SCAN+rVV10 single point (12 atoms, 100 k-points): 23 s on 16 vCPUs (Intel Xeon).", "Together these used 11 vCPU-minutes."]}}